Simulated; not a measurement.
{"formula": "CaMg(AsO4)F", "space_group": "C2/c", "property": "point defect", "of": {"defect": "O vacancy", "site": ["O", "8f", 0.179, 0.438, 0.9231]}, "method": {"name": "r²SCAN supercell at one k-point, searched from several starting structures in PBEsol, corrected for its size, and set against HSE06's band edges", "program": "VASP 6.6.1, with our DFT code for the band edges and the permittivity, and pydefect 0.10.1 for the correction", "known_error": "Seven anion vacancies' levels were 0.6 eV from measured ones on average; formation energies were 0.5 eV off for Schottky and Frenkel pairs, nearly all in halides, and a like calculation of neutral oxygen vacancies was 0.8 eV off."}, "notes": ["Charges from +2 to 0 were calculated, in a supercell of 80 atoms whose images lie 10.0 Å apart. There, at one mean-value k-point, away from Γ, VASP relaxed nine defect structures with PBEsol, and then, with r²SCAN, the best at each charge that the defect held. A relaxation stops, often at its first step in the second functional, once it is predicted to gain under 4 meV more in the first or 8 meV in the second, and that gain is counted. One that runs out of steps may have up to 50 meV left. The size correction (after Kumagai and Oba) uses a static permittivity of 7.9 to 15.1 by axis. Of two sites it is on the one that is lowest at a charge of +2, by 1.26 eV in PBEsol. Its other charges were started only there, and on another site its levels may differ.", "The remaining notes are on the crystal's structure and ground state.", "The gap in r²SCAN is typically 20 to 30% too narrow, by our tests."], "caution": "Some of these results are doubtful; see the notes after them.", "structure": {"cell": {"a": 6.698, "b": 8.944, "c": 7.066, "beta": 113.42}, "sites": [["Ca", "4e", 0, 0.3322, 0.25], ["Mg", "4a", 0, 0, 0], ["As", "4e", 0, 0.6787, 0.25], ["O", "8f", 0.1133, 0.2152, 0.6203], ["O", "8f", 0.179, 0.438, 0.9231], ["F", "4e", 0, 0.0818, 0.25]], "relaxed_in": "r²SCAN", "starting_structure": "a calculated one from the Materials Project"}, "values": {"host_band_gap_eV": 6.32, "stable_charges": [2, 0], "further_charges_may_be_stable": true, "transition_levels": [{"charges": "+2/0", "above_valence_band_eV": 2.67, "below_conduction_band_eV": 3.65}], "formation_energy_with_fermi_level_at_valence_band_top_eV": {"+2": -4.67, "+1": -1.54, "0": 0.67}, "formation_energy_with_fermi_level_in_mid_gap_eV": 0.67, "growth_for_these_energies": {"favours_the_defect": "most", "chemical_potentials_from_elements_at_0_K_eV": {"O": -2.44}, "in_equilibrium_with": ["elemental As", "solid CaF₂ from the Materials Project", "solid Ca₅(AsO₄)₃F from the Materials Project", "solid MgO from the Materials Project"]}, "opposite_growth": {"chemical_potentials_from_elements_at_0_K_eV": {"O": -1.1}, "in_equilibrium_with": ["O₂ gas at 1000 K and 1 bar"], "adds_to_formation_energy_eV": 1.34}}, "ground_state": {"method": "r²SCAN", "program": "our DFT code", "energy_above_hull_meV_per_atom": 0, "magnetic_order": "none"}, "notes_on_the_results": {"notes": ["Aligned by the mean electrostatic potential, HSE06's valence-band top lies 0.83 eV below r²SCAN's, and its conduction-band bottom 0.39 eV above r²SCAN's, whose gap is 5.10 eV with the supercell's settings. Unless it is said below, a deep level stays put while those edges move, so its depth changes by that edge's shift.", "The level (+2/0) takes more than one electron at once (negative U), and there the charge +1 lies 0.46 eV higher.", "At a charge of +2, its nearest As (at first 1.69 Å away) moves about 0.9 Å outwards. At a charge of 0, its nearest As (at first 1.69 Å away) moves about 0.3 Å inwards.", "At a charge of +2 the defect can capture an electron from the conduction-band bottom, which frees 3.18 eV. Its luminescence isn't settled, since with the atoms held the charge of +1 didn't stay on the defect, so these numbers are only for information. The atoms then move, by 9.8 amu^½ Å in mass-weighted distance, and give 2.71 eV to phonons, so the emission peaks at 0.48 eV. Of that relaxation, 0.36 eV is the correction for the cell's size, mostly for the ions' polarisation beyond it. The motion and its forces are only those within the cell. By the forces that set off that motion, the phonons' mean energy is 21 meV, and so the Huang–Rhys factor is 132. That makes the band 0.55 eV wide at half its height in the cold, and 0.90 eV at 300 K. The two states' parabolas cross 0.02 eV up, which is the classical barrier to capture without light. Any error in HSE06's gap passes into these energies. This capture is at the level (+2/+1), 3.13 eV above the valence-band top and 3.18 eV below the conduction-band bottom. That isn't among the levels above, since the state at a charge of +1 misses being stable by 0.46 eV where it comes nearest. In that state, with one unpaired electron and 93% of the atoms' spin on one As and three O, its nearest As (at first 1.69 Å away) moves by under 0.05 Å on average.", "No run was made at a negative charge, since the search stops where PBEsol shows no level of the defect's own for more electrons, so such a state isn't ruled out.", "F₂ and O₂ are taken as no richer than at 1000 K and 1 bar, and all else is at 0 K. With the Fermi level less than 2.33 eV above the valence-band top its energy is below zero, so it would form until it had pushed the Fermi level back.", "HSE06 often makes so wide a gap too narrow, by a few tenths of an eV or, in the widest, by over 2 eV, so levels may lie further from one edge or both than is given, and one just inside the true gap may be missed. The edges' error also passes into the formation energies of charged states, and of those with a shallow or localised carrier.", "The remaining notes are on the crystal's structure and ground state.", "The crystal's relaxation began in space group Cc with 16 atoms in the primitive cell, and ended within 0.03 Å of the higher symmetry of space group C2/c."]}, "run_times": {"this_property": ["Our DFT code, r²SCAN single point (16 atoms, 48 k-points): 9 s on 4 vCPUs (AMD EPYC).", "Our DFT code, HSE06 single point (16 atoms, 30 k-points): 26 s on 16 vCPUs (AMD EPYC).", "Our DFT code, r²SCAN single point with band energies (16 atoms, 120 k-points, bands at 4 k-points): 17 s on 4 vCPUs (AMD EPYC).", "Our DFT code, r²SCAN DFPT Γ-point phonons, permittivity and Born charges with their ground state (16 atoms, 48 k-points, further k-points of its own for the field's response): 34 s on 16 vCPUs (AMD EPYC).", "pydefect, finite-size charge corrections, 9 runs: 2 to 3 s each on 4 vCPUs (AMD EPYC), summing to 26 s.", "Its runs, timed or not, include those on the perfect crystal, and any on an element, but not those behind its hull of competing phases."]}}